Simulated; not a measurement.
{"formula": "Y6TeO12", "space_group": "R-3", "property": "lattice thermal conductivity", "of": {"temperature_K": 300}, "method": {"name": "the phonons' Boltzmann equation with three-phonon, four-phonon and isotope scattering, and wave-like tunnelling between branches, on forces from r²SCAN", "program": "The DFT code, phono3py 4.13 and FourPhonon 1.3, with our own scripts for the force constants", "known_error": "In our test of r²SCAN near 300 K on 44 crystals that are bonded in three dimensions, it lay typically 13% above single crystals' measured values and 50% above polycrystals', and one in ten was off by a factor of 2."}, "notes": ["The crystal is taken as perfectly ordered, and any mixing of its elements on one kind of site, as in a solid solution, would usually lower the conductivity, and greatly if their masses differ widely.", "The conductivity is a mean over directions, for the perfect lattice as it is at 0 K, whether or not that survives to this temperature.", "The force constants were fitted to the forces in 74 randomly displaced supercells, with Born charges found by perturbation theory with r²SCAN.", "The strongest bonds set the cubic forces' share, which says little of a loosely held atom.", "The carriers' medians are weighted by the heat that each mode carries, and that of the free path needn't be the product of the other two. These medians follow whichever modes still carry the heat, so more scattering can raise them.", "Branches are counted from the lowest at each wavevector.", "The phonons' mesh has 375 wavevectors, and a listed mode's share of the heat is that of all its equivalent wavevectors together. The modes nearest Γ also stand for the longer waves that the mesh misses, so their shares, and those of the lowest frequencies, depend on the mesh.", "Tunnelling between branches is in the conductivity, and is left out of the shares of the heat and of the medians.", "The grains' walls are taken to scatter every phonon. The values by axis within one grain have the bulk crystal's tunnelling.", "An element's sites are numbered in the order in which the structure lists them.", "Wavevectors q are in the reciprocal axes of the conventional cell.", "The values leave out spin–orbit coupling.", "The remaining notes are on the crystal's structure and ground state.", "The gap in r²SCAN is typically 20 to 30% too narrow, by our tests."], "structure": {"cell": {"a": 9.784, "c": 9.333}, "sites": [["Y", "18f", 0.0415, 0.2532, 0.6441], ["Te", "3a", 0, 0, 0], ["O", "18f", 0.0318, 0.2241, 0.4011], ["O", "18f", 0.0408, 0.185, 0.8888]], "relaxed_in": "r²SCAN", "starting_structure": "a calculated one from the Materials Project"}, "values": {"conductivity_W_per_m_K": 6.4, "conductivity_by_axis_W_per_m_K": {"a": 5.8, "b": 5.8, "c": 7.6}, "isotopically_pure_conductivity_W_per_m_K": 6.4, "conductivity_in_100_nm_grains_W_per_m_K": 4.1, "conductivity_by_axis_within_one_100_nm_grain_W_per_m_K": {"a": 3.8, "b": 3.8, "c": 4.8}, "frequency_below_which_heat_is_carried_in_100_nm_grains_cm-1": {"50%": 84, "90%": 205}, "percent_of_heat_by_the_lowest_three_branches_in_100_nm_grains": 71, "lattice_thermal_diffusivity_mm2_per_s": 2.7, "isochoric_heat_capacity_MJ_per_m3_K": 2.39, "heat_carriers": {"median_free_path_nm": 49, "median_speed_km_per_s": 3.5, "median_lifetime_ps": 12, "percent_of_heat_capacity_that_carries_half_the_heat": 0.63}, "frequency_below_which_heat_is_carried_cm-1": {"50%": 70, "90%": 156}, "percent_of_heat_by_frequency_cm-1": {"0 to 50": 29, "50 to 75": 30, "75 to 100": 18, "100 to 125": 8, "125 to 150": 5, "150 to 175": 3, "175 to 200": 2, "200 to 225": 1, "225 to 250": 1, "over 250": 5}, "percent_of_heat_by_branch": {"1": 23, "2": 34, "3": 24, "4": 2, "5": 1, "6": 1, "7 to 57": 15}, "modes_that_carry_the_most_heat": [{"branch": 2, "at": "q = (1/5, 0, 0)", "equivalent_wavevectors": 6, "frequency_cm-1": 30, "speed_km_per_s": 3.8, "lifetime_ps": 92, "percent_of_heat": 10.3}, {"branch": 3, "at": "q = (0, 1/5, 1/5)", "equivalent_wavevectors": 6, "frequency_cm-1": 72, "speed_km_per_s": 6.5, "lifetime_ps": 16, "percent_of_heat": 4.6}, {"branch": 3, "at": "q = (1/5, 0, 0)", "equivalent_wavevectors": 6, "frequency_cm-1": 52, "speed_km_per_s": 6.4, "lifetime_ps": 14, "percent_of_heat": 4.5}, {"branch": 3, "at": "q = (1/5, 0, 1/5)", "equivalent_wavevectors": 6, "frequency_cm-1": 70, "speed_km_per_s": 6.2, "lifetime_ps": 12, "percent_of_heat": 3.2}, {"branch": 1, "at": "q = (0, 0, 1/5)", "equivalent_wavevectors": 2, "frequency_cm-1": 27, "speed_km_per_s": 3.8, "lifetime_ps": 80, "percent_of_heat": 2.9}, {"branch": 2, "at": "q = (0, 0, 1/5)", "equivalent_wavevectors": 2, "frequency_cm-1": 27, "speed_km_per_s": 3.8, "lifetime_ps": 80, "percent_of_heat": 2.9}, {"branch": 1, "at": "q = (1/5, 0, 1/5)", "equivalent_wavevectors": 6, "frequency_cm-1": 40, "speed_km_per_s": 3.7, "lifetime_ps": 31, "percent_of_heat": 2.8}, {"branch": 3, "at": "q = (0, 0, 1/5)", "equivalent_wavevectors": 2, "frequency_cm-1": 49, "speed_km_per_s": 6.8, "lifetime_ps": 21, "percent_of_heat": 2.5}], "heat_capacity_weighted_anharmonic_linewidth_percent_of_frequency": 1.6, "cubic_forces_at_classical_thermal_displacements_percent_of_harmonic": 14, "four_phonon_percent_of_heat_carrying_phonons_scattering": 6, "tunnelling_percent_of_conductivity": 7}, "ground_state": {"method": "r²SCAN", "program": "dft", "energy_above_hull_meV_per_atom": 0, "magnetic_order": "none"}, "notes_on_the_results": {"notes": ["The conductivity would be 6% higher without four-phonon scattering, and unchanged in the relaxation-time approximation.", "Our own correction for the longest sound waves, which phono3py's mesh samples poorly, gives 16% of the conductivity.", "Tunnelling isn't calculated again for the mean values without four-phonon scattering, with one isotope of each element and in grains, but is held at 0.42 W/(m K).", "By the fitted force constants, the lowest optical mode at Γ is 119 cm⁻¹, with 90% of its kinetic energy on Y; and the lowest mode of the waves that double the cell, at q = (0, 1/2, 1), is 84 cm⁻¹, moving the atoms mostly perpendicular to c, with 78% of its kinetic energy on Y and 22% on O (11% on O2 and 11% on O1).", "A separate calculation of its harmonic spectrum, by frozen waves, found no imaginary mode at its own wavevectors."]}, "run_times": {"this_property": ["Drawing of randomly displaced supercells: 2 s on 4 vCPUs (AMD EPYC).", "r²SCAN single point, 13 runs: from 7 s (95 atoms, 2 k-points) to 23 s (95 atoms, 4 k-points) on 16 vCPUs, summing to 3.1 min.", "r²SCAN single point, 64 runs: from 10 s (57 atoms, 4 k-points) to 92 s (95 atoms, 4 k-points) on 4 vCPUs, summing to 31 min.", "r²SCAN single point (76 atoms, 4 k-points): 3 s on one H100 GPU.", "r²SCAN DFPT permittivity and Born charges with their ground state (19 atoms, 54 k-points, further k-points of its own for the field's response): 3 s on one H100 GPU.", "phono3py and FourPhonon, phonon Boltzmann transport with three-phonon scattering and randomly sampled four-phonon processes, after a fit of force constants to given forces (19 atoms, 375 three-phonon q-points): 3.5 min on 16 vCPUs (Intel Xeon).", "Together these used 3.8 vCPU-hours and 6 s of an H100."]}}